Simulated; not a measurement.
{"material": "amorphous SiO₂/largely crystalline HfO₂ with an oxide layer of 50% Ta and 50% Y, at 3.6×10¹⁴ cations/cm²", "family": "thinner and thicker dipole layers between amorphous silica and largely crystalline hafnia", "design": {"dopant": "Y", "codopant": "Ta", "share": 50, "cations": 4}, "added_cations_1e14_per_cm2": {"Ta": 1.81, "Y": 1.81}, "method": "Learned potentials made this structure. NEP89 quenched the two films, and PET-MAD relaxed them, and then, with every mass set to 25 u, melted the middle of the stack at 5000 K, held it at 3200 K for 4.5 ps, cooled it to 1400 K in 9 ps and then to 100 K, and relaxed it. r²SCAN at 500 eV (PAW, Γ point, dipole correction) then relaxed it for up to 12 steps, towards 0.12 eV/Å. Atoms tagged 0 stayed where the potentials put them, and those tagged 2 moved as one body. The undoped stacks' and crystalline oxides' values were calculated beforehand in the DFT code, with the same PAW files. A threshold shift is the vacuum step of a blank, which is the same stack with a layer of HfO₂, less this stack's. The blank's layer has as many cations as this one. What HSE06 adds to the blank is taken from a blank with eight. No cell was tested for whether bonds still join the silica to the hafnia.", "check_against_measurements": "At this dose the method failed its check. With La, Al and Y, mean shifts from the blank were 0.165 V off, where predicting no shift gives 0.166, though the three came out in the measured order. From the stack with no layer, which wasn't the check's zero, they were 0.05 V off. The measured values were interpolated or scaled from other doses, and the other elements and quantities are unchecked at this one. Measured with Ta alone, in other stacks: about +0.1 V from a cap of unknown dose (Sato et al., VLSI Symposium 2008). Measured with Y alone, in other stacks: −0.14 V for 0.1 nm of its oxide, and −0.22 V for 0.7 nm (Zheng et al., IEEE Transactions on Electron Devices, 2022).", "limits": "There is no silicon channel, gate metal or fixed charge, and the layer was put at the interface by hand. The potentials have no explicit long-range electrostatics. PET-MAD's energies favour large dipoles more than r²SCAN's do, so it probably exaggerates differences between layers. The slab's free faces can set its gap. The melt's height is fixed by an assumed volume for each oxide, which the added thickness mostly repeats.", "note": "This is one small glass. Its step scatters from glass to glass by 0.6 to 1.2 V, depending on the layer, so only the mean of many is a prediction. A state's shares are as the DFT code divides it among the atoms, and another division would give other shares.", "zero_of_the_shifts": "The blank only adds HfO₂ to HfO₂, which should shift nothing, yet its vacuum step lies 0.21 ± 0.05 V from that of the stack with no layer, for an unknown cause. So the zero of these shifts is unsure by about that much, and those from the blank were mostly more negative than the measured ones. This layer's mean shift is negative from the blank and positive from the stack with no layer, so the calculation doesn't show which way it moves a threshold.", "threshold_shift_of_all_cells_V": {"mean": -0.13, "standard_error": 0.082, "cells": 127, "mean_from_the_stack_with_no_layer": 0.084}, "r2SCAN": {"vacuum_step_hafnia_less_silica_eV": -0.667, "slab_gap_eV": 3.72, "highest_filled_state_shares": {"O": 0.95, "Si": 0.0, "Hf": 0.05, "Ta": 0.0, "Y": 0.0}, "lowest_empty_state_shares": {"O": 0.35, "Si": 0.02, "Hf": 0.06, "Ta": 0.56, "Y": 0.01}, "threshold_shift_V": -0.724, "largest_force_left_eV_per_angstrom": 0.105, "dopants": {"Ta": {"effective_coordination_number": 4.67, "oxygen_bond_angstrom": 1.909, "share_of_its_oxygens_on_Si": 0.4, "share_of_its_oxygens_on_Hf": 0.6}, "Y": {"effective_coordination_number": 4.89, "oxygen_bond_angstrom": 2.243, "share_of_its_oxygens_on_Si": 0.18, "share_of_its_oxygens_on_Hf": 0.91}}, "Si_O_Si_bridges": 43, "oxygens_on_one_Si": 10, "O_O_bonds": 0}, "structure_from_the_learned_potentials": {"cell_angstrom": [10.5, 10.5, 28.0], "elements": "O O O O O O O O O O Si O O Si O Si O Si Si Si O O Si O Si Si O O O O O O O O O Si Si Si Si O O O O Si Si Si Si O O O O O O Si O Si Si Si O Si Si O O O Si O O O O O O O O O Hf O O Hf O O O O Hf Hf O Hf Hf O O O O O O O Hf Hf Hf O O O Hf O O O O Hf O O O O O Hf Hf O O O O Hf O O O Hf Hf O O Hf Hf O O O Hf O Hf O O Hf Hf O Hf O Hf O O O O Ta Y O Y O O O Ta O O O", "tags": "111111010110011001101100110001111110100000001100101011010100010101000000212212122222111121121111122112211112221212222211212122112222211111212211111111111111", "positions_angstrom": [[10.12, 3.75, 13.401], [4.971, 4.982, 13.372], [9.732, 10.36, 11.002], [1.419, 0.407, 9.76], [9.832, 4.834, 10.962], [8.374, 2.747, 12.121], [4.453, 9.65, 6.766], [0.863, 0.106, 13.252], [8.537, 1.467, 6.317], [8.6, 7.156, 10.617], [4.02, 5.524, 12.07], [7.376, 3.233, 5.004], [0.946, 4.693, 7.006], [3.244, 2.79, 12.31], [5.871, 0.127, 10.603], [6.876, 3.673, 8.928], [5.668, 2.308, 6.529], [4.285, 9.671, 14.11], [1.562, 1.959, 10.179], [7.638, 4.477, 6.045], [7.473, 4.772, 9.945], [6.971, 2.124, 9.405], [7.037, 1.801, 5.789], [3.736, 7.984, 8.825], [1.789, 1.069, 14.142], [10.432, 10.299, 9.53], [4.227, 7.091, 6.418], [0.634, 2.072, 6.598], [2.06, 8.692, 6.899], [7.226, 8.939, 12.214], [2.926, 4.335, 11.968], [4.449, 5.796, 10.533], [4.643, 2.414, 12.986], [0.377, 2.444, 11.184], [8.028, 6.494, 13.043], [10.15, 5.696, 7.03], [8.378, 7.758, 12.133], [1.544, 3.213, 7.335], [5.978, 0.838, 9.176], [6.539, 0.26, 5.412], [0.088, 8.867, 8.732], [5.784, 6.479, 8.395], [7.687, 3.846, 7.543], [4.573, 2.698, 7.655], [5.809, 9.301, 11.504], [4.85, 7.049, 9.58], [0.469, 8.68, 7.15], [9.09, 5.178, 5.904], [5.626, 8.034, 10.552], [5.279, 3.87, 8.57], [4.555, 9.522, 12.52], [10.352, 9.984, 6.374], [2.965, 1.952, 10.983], [9.884, 10.159, 12.633], [9.738, 0.863, 8.504], [9.807, 3.48, 11.818], [5.798, 6.813, 6.787], [8.841, 5.674, 9.989], [4.536, 1.378, 8.611], [9.944, 0.983, 6.904], [3.575, 8.362, 7.236], [3.512, 6.863, 12.759], [6.461, 5.6, 5.958], [9.518, 2.535, 15.624], [6.073, 9.755, 6.629], [3.214, 0.37, 14.503], [9.519, 5.755, 8.523], [6.605, 8.215, 6.477], [3.15, 3.108, 6.994], [6.627, 10.364, 8.045], [1.504, 2.949, 8.923], [10.481, 7.232, 6.632], [4.628, 1.212, 21.178], [2.698, 5.647, 15.443], [1.126, 7.933, 22.568], [1.123, 9.187, 20.985], [8.295, 8.268, 15.06], [6.374, 5.349, 21.468], [5.764, 9.938, 14.676], [1.128, 6.462, 21.18], [6.374, 3.974, 22.938], [8.122, 9.189, 20.985], [9.875, 5.35, 21.468], [4.627, 2.682, 22.57], [6.687, 8.81, 17.105], [1.109, 3.665, 18.984], [10.164, 1.147, 17.021], [9.547, 8.032, 18.41], [8.125, 6.465, 21.178], [7.389, 4.134, 14.577], [2.739, 2.392, 18.448], [1.128, 3.936, 20.988], [1.377, 7.36, 17.878], [6.389, 0.023, 19.345], [4.23, 6.576, 14.623], [0.978, 9.13, 18.852], [6.143, 6.484, 17.829], [2.877, 1.534, 22.996], [2.875, 3.975, 22.946], [8.899, 0.514, 13.638], [9.997, 6.231, 17.637], [9.87, 1.536, 22.995], [2.877, 6.786, 22.996], [6.481, 7.888, 19.284], [9.953, 5.777, 15.552], [3.071, 1.145, 16.931], [4.216, 7.52, 17.899], [6.375, 9.226, 22.943], [8.126, 1.217, 21.169], [4.625, 6.464, 21.176], [2.861, 9.919, 19.336], [9.873, 0.099, 21.469], [7.99, 6.123, 14.987], [6.374, 6.783, 22.995], [9.875, 6.785, 22.994], [4.631, 9.188, 20.983], [4.622, 3.937, 20.987], [2.875, 0.1, 21.468], [1.249, 10.388, 17.284], [10.246, 2.414, 18.409], [1.124, 1.212, 21.185], [4.793, 9.254, 18.836], [4.627, 7.933, 22.568], [9.854, 10.36, 19.284], [2.876, 9.226, 22.937], [8.125, 2.683, 22.564], [5.447, 3.203, 14.6], [10.133, 5.161, 19.296], [8.125, 3.941, 20.982], [6.38, 1.532, 22.992], [8.124, 7.934, 22.569], [9.874, 3.977, 22.939], [6.378, 0.097, 21.467], [4.68, 5.063, 17.194], [1.152, 4.711, 17.255], [2.873, 6.033, 17.506], [7.974, 9.288, 18.863], [9.694, 8.552, 12.718], [1.125, 2.685, 22.572], [4.521, 10.489, 17.285], [2.876, 5.347, 21.472], [9.87, 9.227, 22.94], [6.045, 6.566, 15.508], [8.018, 6.091, 17.16], [3.682, 8.431, 14.897], [8.436, 2.48, 14.066], [0.918, 4.227, 15.084], [6.213, 5.124, 19.287], [4.715, 3.626, 18.814], [6.831, 1.734, 14.744], [2.089, 2.503, 13.444], [1.335, 1.662, 15.604], [7.351, 9.684, 15.626], [4.256, 2.586, 16.05], [8.45, 0.12, 16.933], [2.881, 4.996, 19.269]]}, "structure_after_r2SCAN": {"cell_angstrom": [10.5, 10.5, 28.0], "elements": "O O O O O O O O O O Si O O Si O Si O Si Si Si O O Si O Si Si O O O O O O O O O Si Si Si Si O O O O Si Si Si Si O O O O O O Si O Si Si Si O Si Si O O O Si O O O O O O O O O Hf O O Hf O O O O Hf Hf O Hf Hf O O O O O O O Hf Hf Hf O O O Hf O O O O Hf O O O O O Hf Hf O O O O Hf O O O Hf Hf O O Hf Hf O O O Hf O Hf O O Hf Hf O Hf O Hf O O O O Ta Y O Y O O O Ta O O O", "tags": "111111010110011001101100110001111110100000001100101011010100010101000000212212122222111121121111122112211112221212222211212122112222211111212211111111111111", "positions_angstrom": [[10.254, 3.686, 13.381], [5.094, 4.949, 13.29], [9.787, 10.323, 10.989], [1.456, 0.388, 9.701], [9.884, 4.77, 10.93], [8.483, 2.684, 12.108], [4.453, 9.65, 6.766], [1.042, -0.042, 13.13], [8.537, 1.467, 6.317], [8.649, 7.109, 10.627], [4.072, 5.489, 12.051], [7.376, 3.233, 5.004], [0.946, 4.693, 7.006], [3.359, 2.727, 12.236], [5.911, 0.103, 10.595], [6.876, 3.673, 8.928], [5.668, 2.308, 6.529], [4.432, 9.574, 14.128], [1.624, 1.929, 10.148], [7.638, 4.477, 6.045], [7.49, 4.752, 9.954], [6.969, 2.124, 9.398], [7.037, 1.801, 5.789], [3.736, 7.984, 8.825], [1.914, 0.933, 14.058], [10.457, 10.297, 9.513], [4.227, 7.091, 6.418], [0.634, 2.072, 6.598], [2.06, 8.692, 6.899], [7.303, 8.899, 12.194], [2.999, 4.278, 11.975], [4.429, 5.792, 10.502], [4.791, 2.369, 12.847], [0.471, 2.385, 11.186], [8.092, 6.449, 13.06], [10.15, 5.696, 7.03], [8.442, 7.705, 12.143], [1.544, 3.213, 7.335], [5.978, 0.838, 9.176], [6.539, 0.26, 5.412], [0.088, 8.867, 8.732], [5.784, 6.479, 8.395], [7.687, 3.846, 7.543], [4.573, 2.698, 7.655], [5.888, 9.27, 11.489], [4.85, 7.051, 9.576], [0.469, 8.68, 7.15], [9.09, 5.178, 5.904], [5.665, 8.01, 10.542], [5.279, 3.87, 8.57], [4.66, 9.458, 12.536], [10.352, 9.984, 6.374], [3.058, 1.933, 10.887], [10.014, 10.079, 12.6], [9.738, 0.863, 8.504], [9.903, 3.427, 11.807], [5.798, 6.813, 6.787], [8.872, 5.631, 9.999], [4.536, 1.378, 8.611], [9.944, 0.983, 6.904], [3.575, 8.362, 7.236], [3.562, 6.803, 12.783], [6.461, 5.6, 5.958], [9.63, 2.478, 15.63], [6.073, 9.755, 6.629], [3.321, 0.234, 14.495], [9.519, 5.755, 8.523], [6.605, 8.215, 6.477], [3.15, 3.108, 6.994], [6.627, 10.364, 8.045], [1.504, 2.949, 8.923], [10.481, 7.232, 6.632], [4.778, 0.954, 21.199], [2.848, 5.539, 15.461], [1.276, 7.675, 22.589], [1.273, 8.929, 21.006], [8.405, 8.146, 15.095], [6.524, 5.091, 21.488], [5.892, 9.882, 14.707], [1.278, 6.204, 21.201], [6.524, 3.716, 22.959], [8.272, 8.931, 21.006], [10.025, 5.092, 21.488], [4.777, 2.424, 22.59], [6.752, 8.673, 17.136], [1.249, 3.49, 18.986], [10.303, 1.022, 16.946], [9.688, 7.873, 18.333], [8.275, 6.207, 21.198], [7.525, 4.055, 14.526], [2.875, 2.265, 18.336], [1.278, 3.678, 21.009], [1.53, 7.177, 17.921], [6.54, -0.201, 19.368], [4.352, 6.473, 14.621], [1.128, 8.972, 18.846], [6.283, 6.247, 17.864], [3.027, 1.276, 23.016], [3.025, 3.717, 22.967], [9.108, 0.465, 13.635], [10.146, 6.054, 17.642], [10.02, 1.278, 23.016], [3.027, 6.528, 23.016], [6.64, 7.668, 19.277], [10.097, 5.664, 15.549], [3.201, 1.026, 16.827], [4.375, 7.327, 17.889], [6.525, 8.968, 22.964], [8.276, 0.959, 21.19], [4.775, 6.206, 21.197], [3.007, 9.68, 19.362], [10.023, -0.159, 21.489], [8.122, 6.006, 15.0], [6.524, 6.525, 23.015], [10.025, 6.527, 23.014], [4.781, 8.93, 21.004], [4.772, 3.679, 21.008], [3.025, -0.158, 21.488], [1.398, 10.275, 17.286], [10.422, 2.206, 18.39], [1.274, 0.954, 21.206], [4.936, 9.068, 18.832], [4.777, 7.675, 22.588], [9.995, 10.132, 19.338], [3.026, 8.968, 22.957], [8.275, 2.425, 22.585], [5.573, 3.123, 14.49], [10.279, 4.964, 19.297], [8.275, 3.683, 21.003], [6.53, 1.274, 23.013], [8.274, 7.676, 22.59], [10.024, 3.719, 22.96], [6.528, -0.161, 21.488], [4.809, 4.831, 17.242], [1.291, 4.542, 17.248], [3.028, 5.841, 17.542], [8.135, 9.082, 18.907], [9.78, 8.48, 12.694], [1.275, 2.427, 22.593], [4.636, 10.425, 17.358], [3.026, 5.089, 21.493], [10.02, 8.969, 22.961], [6.158, 6.37, 15.524], [8.154, 5.917, 17.159], [3.869, 8.33, 14.935], [8.572, 2.397, 14.05], [1.06, 4.13, 15.076], [6.372, 4.887, 19.31], [4.865, 3.393, 18.849], [6.939, 1.666, 14.656], [2.238, 2.361, 13.373], [1.405, 1.501, 15.503], [7.453, 9.541, 15.695], [4.331, 2.459, 15.857], [8.597, -0.017, 16.939], [3.015, 4.794, 19.3]]}, "run_times": ["melt and quench of 2 cells with the learned potential PET-MAD, 64 runs (156 atoms): 2,221 to 5,518 s each on 4 vCPUs (AMD EPYC, Intel Xeon).", "r²SCAN relaxation, 127 runs (156 atoms): 96 to 543 s each on 16 vCPUs (AMD EPYC, Intel Xeon).", "HSE06 single point, 4 runs (156 atoms): 345 to 803 s each on 16 vCPUs (AMD EPYC, Intel Xeon)."]}